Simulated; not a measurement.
{"formula": "BaZrO3", "space_group": "Pm-3m", "property": "dielectric response", "method": {"name": "r²SCAN perturbation theory, at 0 K", "program": "dft", "known_error": "In our tests against measurements, in r²SCAN, electronic permittivities under 5, in transition metals' compounds, were typically 10% off (4 crystals), and static ones over 40 were from 6 to 130% too high, the largest worst (8, mostly measured at room temperature)."}, "notes": ["The indices and the reflectance, at normal incidence, hold well below the gap and above the vibrations, and the polarisability is by Clausius and Mossotti's relation.", "Tensors have x along a and y in the plane of a and b, and a Born tensor is that of the atom at its site's listed position, with a row for each direction of the field.", "The listed frequencies are harmonic, at Γ and transverse, with each degenerate set given once. Stability away from Γ wasn't calculated.", "The remaining notes are on the crystal's structure and ground state.", "The gap in r²SCAN is typically 20 to 30% too narrow, by our tests."], "structure": {"cell": {"a": 4.205}, "sites": [["Ba", "1a", 0, 0, 0], ["Zr", "1b", 0.5, 0.5, 0.5], ["O", "3c", 0, 0.5, 0.5]], "relaxed_in": "r²SCAN", "starting_structure": "a measured one from the Crystallography Open Database"}, "values": {"static_permittivity": 54.3, "electronic_permittivity": 4.48, "ionic_permittivity": 49.8, "refractive_index": 2.12, "principal_refractive_indices": [2.117, 2.117, 2.117], "birefringence": 0.0, "reflectance_below_the_gap": 0.128, "electronic_polarisability_Å3_per_formula_unit": 9.54, "static_permittivity_tensor": [[54.3, 0, 0], [0, 54.3, 0], [0, 0, 54.3]], "electronic_permittivity_tensor": [[4.48, 0, 0], [0, 4.48, 0], [0, 0, 4.48]], "born_charges_e": [{"site": "Ba", "mean": 2.71}, {"site": "Zr", "mean": 6.01}, {"site": "O", "mean": -2.91, "tensor": [[-4.73, 0, 0], [0, -2.0, 0], [0, 0, -2.0]]}], "infrared_active_frequencies_cm-1": [104, 198, 495], "permittivity_that_each_adds": [28.6, 19.2, 1.99], "other_optical_frequencies_cm-1": [199], "highest_polar_longitudinal_frequency_cm-1": 691}, "measured": ["The measured highest infrared-active phonon that isn't an LO mode is 516 cm⁻¹, at room temperature, by infrared reflectivity, on a single crystal (Gim et al., arXiv:2206.14042, 2022).", "The measured static permittivity is 36, by dielectric measurements, on a polycrystal (Levin et al., Journal of Solid State Chemistry, 2003).", "A measured frequency includes anharmonicity, which a harmonic one leaves out, and a mode that the measurement doesn't see can lie higher.", "A static permittivity can change greatly with temperature where a phonon is soft.", "Measured: electronic permittivity 4.", "Measured: highest zone-centre phonon 520 cm⁻¹ (cubic perovskite, ceramic, IR spectroscopy).", "Measured: highest zone-centre phonon 516 cm⁻¹ (cubic perovskite, single crystal, infrared reflectivity with Kramers-Kronig analysis).", "Measured: static permittivity 43 (cubic perovskite).", "Measured: static permittivity 40 (perovskite, ceramic).", "Measured: static permittivity 43 (ceramic, at 1 MHz)."], "ground_state": {"method": "r²SCAN", "program": "dft", "energy_above_hull_meV_per_atom": 0, "magnetic_order": "none"}, "notes_on_the_results": {"notes": ["Of the 49.8 that the ions add to the mean permittivity, 28.6 comes from the vibration at 104 cm⁻¹ (kinetic energy 45% Ba, 43% O and 12% Zr) and 19.2 from that at 198 cm⁻¹ (54% Zr and 41% O). The polar vibrations' mean frequency, weighted by what each adds and taken over inverse squares, is 126 cm⁻¹.", "The lowest optical vibration's kinetic energy is 45% Ba, 43% O and 12% Zr, and the highest one's 99% O.", "The structure's symmetry forbids piezoelectricity."]}, "run_times": {"this_property": ["r²SCAN DFPT Γ-point phonons, permittivity and Born charges with their ground state (5 atoms, 128 k-points, 128-point k-mesh for the field's response in a reduced basis): 59 s on 4 vCPUs (Intel Xeon)."]}}